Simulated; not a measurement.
{"formula": "ScRhGe", "space_group": "P-62m", "property": "a calculation that gave no result", "of": {"calculation": "a search for hops in a learned potential", "settings": {"ion": "Ge", "by": "interstitial"}}, "method": {"name": "a search for hops in a learned potential, for the crystal as relaxed in r²SCAN", "program": "UPET 0.3.1, and the DFT code"}, "structure": {"cell": {"a": 6.664, "c": 3.837}, "sites": [["Sc", "3f", 0.4194, 0, 0], ["Rh", "3g", 0.7563, 0, 0.5], ["Ge", "1a", 0, 0, 0], ["Ge", "2d", "1/3", "2/3", 0.5]], "relaxed_in": "r²SCAN", "starting_structure": "a calculated one from the Materials Project"}, "ground_state": {"method": "r²SCAN", "program": "dft", "energy_above_hull_meV_per_atom": 0, "magnetic_order": "none"}, "notes_on_the_results": {"notes": ["No barrier is given for interstitial Ge, since parts of the hops' paths, joined where the Ge rests on the way, seem to cross the crystal in at least one direction at about 1.38 eV in the learned potential's smaller cell, against 1.81 by whole hops, and the search didn't follow that up. So DFT had no sound path to calculate. The search ran in the learned potential PET-MAD, in a supercell of 54 atoms that repeats every 10.2 Å, with the crystal's lattice held. The interstitial and its saddles were then relaxed again in a cell of 324 atoms (16.7 Å), whose energies are given. The interstitial can rest in several forms. Form A is a pair of Ge atoms 2.37 Å apart that share one Ge1 site. Form B, which is 1.44 eV higher, is at (0.17, 0.31, 0.50), with 2 Rh at 2.27 to 2.47 Å, 3 Ge at 2.37 to 2.67 Å and 4 Sc at 2.64 to 3.00 Å (1 atom of Rh has moved 1.5 Å). Energies are counted from the interstitial's lowest form. The interstitial's lowest hops are one from form A to form A, in which the interstitial only turns in place, 2 atoms moving by 1.53 and 0.84 Å, with its saddle at 0.55 eV; one from form A to form B, in which 2 atoms move together, by 1.96 and 1.20 Å, at 1.74 eV; one from form B to form B, of 1.92 Å along ⟨1 −1 0⟩, at 2.35 eV in the smaller cell; one from form B to form B, of 4.01 Å in the ab plane, at 2.41 eV; one from form B to form B, in which 2 atoms move together, by 3.25 and 2.08 Å, at 2.42 eV. A saddle that is given only for the smaller cell couldn't be followed into the larger. Of 23 candidate hops, 14 were followed to a saddle, and 7 of those proved to be several hops in a row. The search dropped 6 of the 23 beforehand, for lying over about 5 eV halfway or for sliding to another resting place. As the potential relaxes them, without DFT, the hops that it followed to a saddle cross the crystal along c at 1.74 eV, which is at best an upper limit. That figure doesn't count as a value. Every barrier, place, length and energy here, but the perfect crystal's, comes from structures that the learned potential relaxed and DFT didn't. Fixed settings of the search for hops, unless a run says otherwise: BFGS relaxes the defect's forms to 0.015 eV/Å or for 150 steps, whichever comes first. Each hop is first relaxed halfway along, in up to 5 of the roomiest ways past the atoms in between. Only hops that may bear on a barrier, and a few more, get a band, by one of those ways. Another way gets one only if its middle lies below that band's top, so a lower way can be missed. A band starts with 5 to 9 images between its ends, and has springs of 1 eV/Å² and the improved tangent. FIRE moves it to 0.3 eV/Å or for 25 steps, and then, with its top image climbing and looser limits for the others, to 0.04 eV/Å or for 80 steps. A band that passes a resting place is split there. A top image that hasn't settled is then moved on its own, by BFGS. A hop is given up if its ends relax to other places, if over 0.12 eV/Å is left on its top image, or if an atom jumps over 2.2 Å between images. In a larger cell BFGS relaxes each form and saddle to 0.01 eV/Å or for 110 steps, with a saddle kept from moving along its unstable mode, or along its band if none is found. It counts as lost there if its fastest atom's distance to one of its 4 nearest neighbours changes by over 0.3 Å. Any band still running 120 minutes into the search is stopped, and so is any relaxation at 180 minutes. Fixed settings of the denser bands in PET-MAD: up to 12 hops that still have no saddle, and may decide the easiest path or the barrier that was asked for, get such bands from two starts, and keep the lower. Those have 7 to 35 images between their ends, whatever number the run has set, and springs of 5 eV/Å². FIRE moves them whole for up to 250 steps, and only then do their top images climb, by BFGS. They are given up 220 minutes into the search, and in this potential the search's other two limits on time are 180 minutes longer than usual. Within one search, any second potential only recalculates the energies, with no atom moved, and its figures aren't given here."]}, "run_times": {"this_calculation": ["The learned potential PET-MAD, relaxations and nudged elastic bands for an interstitial's hops, then single points of the smaller cell in PET-OMat (55 atoms, at least 14 paths, minima and saddles relaxed again with 325 atoms): 2.8 h on 16 vCPUs (AMD EPYC)."]}}